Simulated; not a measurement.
{"formula": "Na2ZrI6", "space_group": "R-3", "property": "spin–orbit splittings at the band edges", "method": {"name": "r²SCAN with spin–orbit coupling", "program": "dft", "known_error": "In our tests on 11 semiconductors with no atom heavier than tellurium, r²SCAN's split-off energies were typically 5% under the measured ones (in Carrier and Wei, arXiv:cond-mat/0403409), while its gaps are usually too narrow, and its spin splittings have had only one test against measurement (Sakano et al., arXiv:1205.3005)."}, "notes": ["The bands, and so the gap, were made self-consistent with spin–orbit coupling, with no atom moved.", "The crystal has an inversion, which with time reversal keeps every level twofold, so no band's spins are split.", "Coordinates of k are in the reciprocal axes of the conventional cell.", "The remaining notes are on the crystal's structure and ground state.", "The gap of a halide in r²SCAN+rVV10 is typically 25 to 35% too narrow, by our tests.", "With spin–orbit coupling a gap in r²SCAN+rVV10 is usually too narrow, so it needn't be nearer the real one than the gap without."], "caution": "Some of these results are doubtful; see the notes after them.", "values": {"r²SCAN_gap_without_the_coupling_eV": 2.07, "r²SCAN_gap_with_the_coupling_eV": 1.78, "valence_top_at": "Γ", "conduction_bottom_at": "zone-boundary point k = (0.5, 0, 0.5)", "valence_spin_splitting_meV": 0, "valence_spin_splitting_coefficient_α_eV_Å": 0, "conduction_spin_splitting_meV": 0, "conduction_spin_splitting_coefficient_α_eV_Å": 0}, "structure": {"cell": {"a": 7.599, "c": 20.29}, "sites": [["Na", "6c", 0, 0, 0.3282], ["Zr", "3a", 0, 0, 0], ["I", "18f", 0.011, 0.3107, 0.0842]], "relaxed_in": "r²SCAN+rVV10", "starting_structure": "a calculated one, made by putting other elements into a structure from the Materials Project or the Crystallography Open Database and relaxing it with the learned potential PET-OMat"}, "ground_state": {"method": "r²SCAN+rVV10", "program": "dft", "energy_above_hull_meV_per_atom": 0, "magnetic_order": "none"}, "notes_on_the_results": {"notes": ["Without the coupling, the valence edge at Γ has three levels within 214 meV. With it, the second pair of levels there lies 160 meV lower than the first, and the third 594 meV lower. The closest fit to one threefold level has a split-off energy of 488 meV. That doesn't count as a value, since without the coupling another level lies only 284 meV beyond them, and may be among those pairs.", "Without the coupling, the conduction edge isn't a threefold level that lies clear of the other bands, so it gets no split-off energy.", "The remaining notes are on the crystal's structure and ground state.", "Learned potentials relaxed some other structures of this formula and put them higher, and DFT didn't calculate them, so one may still be lower."]}, "run_times": {"this_property": ["r²SCAN single point, 2 runs (9 atoms): 5 s (3×3×3 k-mesh) and 15 s (5×5×5 k-mesh) on 4 vCPUs.", "r²SCAN single point with band energies, 3 runs (9 atoms, 3×3×3 k-mesh): from 9 s (bands at 15 k-points) to 28 s (bands at 51 k-points) on 4 vCPUs (Intel Xeon), summing to 49 s.", "r²SCAN+SOC single point with band energies (9 atoms, 3×3×3 k-mesh, with a search for the band edges over many further k-points): 7 s on 16 vCPUs (AMD EPYC).", "Together these used 6.5 vCPU-minutes."]}}